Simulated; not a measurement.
{"formula": "MgRh14Ir", "space_group": "P4/mmm", "property": "Bader charges", "method": {"name": "r²SCAN, with Bader's analysis of the density", "program": "our DFT code", "known_error": "In our tests on over 100 crystals, our DFT code's and VASP's mean charges of an element differed by 0.01 e in the median, and by about 0.3 e at most, in perchlorates, where our DFT code's match a calculation with all the electrons."}, "notes": ["Sites are numbered by element in the order of the structure's list, and are given only where an element's atoms differ by 0.05 e or more.", "A Bader charge is not an oxidation state: in a salt it's usually smaller, and in an alloy it also counts how the atoms share the space.", "Our own script averages the atoms' charges, and gives any maximum of the density on a bond between two like atoms of a non-metal or metalloid to those atoms.", "Electrons between the atoms, as in an electride, count as an atom's unless the density has a maximum there.", "The values leave out spin–orbit coupling."], "structure": {"cell": {"a": 5.383, "c": 7.642}, "sites": [["Mg", "1a", 0, 0, 0], ["Rh", "1b", 0, 0, 0.5], ["Rh", "1d", 0.5, 0.5, 0.5], ["Rh", "2e", 0, 0.5, 0.5], ["Rh", "2f", 0, 0.5, 0], ["Rh", "8r", 0.2522, 0.2522, 0.2526], ["Ir", "1c", 0.5, 0.5, 0]], "relaxed_in": "r²SCAN", "starting_structure": "a calculated one from the Alexandria database"}, "values": {"mean_charges_e": {"Mg": 1.61, "Rh": -0.1, "Ir": -0.19}, "charges_of_unlike_sites_e": {"Rh1": -0.04, "Rh2": 0.07, "Rh3": -0.01, "Rh4": -0.24, "Rh5": -0.12}, "mean_basin_volumes_Å3": {"Mg": 4.8, "Rh": 14.4, "Ir": 15.5}}, "ground_state": {"method": "r²SCAN", "program": "our DFT code", "energy_above_hull_meV_per_atom": 17, "magnetic_order": "none"}, "run_times": {"this_property": ["Our DFT code, r²SCAN single point with Bader charges (16 atoms, 972 k-points): 34 s on 16 vCPUs (Intel Xeon)."]}}